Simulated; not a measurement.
{"material": "amorphous Ta₂O₅", "defect": "C in place of Ta", "method": "These results are calculated by density functional theory, in the hybrid HSE06 unless a key names another functional. The film is modelled by 6 periodic cells, with no surface, which were chosen from 8 for a low energy and a wide gap. First the learned potential PET-MAD-S 1.6 quenched them from the melt at about 70 K/ps, with springs to keep hot anions from pairing. r²SCAN then aged each by keeping whichever of over 100 local disturbances lowered it, and r²SCAN+rVV10 relaxed it to zero stress. Plain r²SCAN then relaxed its atoms once more. Each site is a random Ta atom of a cell. The film only relaxes about the defect, and isn't melted or annealed with it, so an impurity that was there during growth may be bonded otherwise. Our plane-wave PAW DFT code relaxed each charge at fixed volume and spin, first in r²SCAN (500 eV) from distorted starts and from the neighbouring charges' structures, and then in HSE06 (450 eV) from the best of those, at Γ. Spin–orbit coupling and zero-point motion are left out. Charged cells have Kumagai and Oba's correction, and vertical levels that of Gake et al., both in our own code, with the film's dielectric constants from perturbation theory in r²SCAN, at Γ in one to three of its cells.", "known_error": "In our tests, mostly on vacancies, H and main-group guests in oxides and nitrides, a site's thermodynamic level in HSE06 moved by 0.05 eV in VASP at the same structures (root mean square), by 0.2 in a cell four times as large, and by 0.2 with 60% more starts, which moved a mean of six sites by 0.1. Most hardly moved, and a few by 1 eV or more. Those starts moved HSE06's vertical levels by 0.4 eV, and formation energies in both HSE06 and r²SCAN by 0.2, apart from two sites in Si₃N₄. Where we compared them, HSE06's gaps of such cells lay from about 1.5 eV under measured ones (SiO₂ and AlN) to about 1 over (Nb₂O₅), so whether a level near an edge is in a real film's gap isn't settled.", "check_against_measurements": "In HSE06, eleven vertical levels in amorphous oxides were 0.9 eV from measured absorption, photoemission and detrapping energies (root mean square), which misses our bar of 0.6, though an absorption also has the attraction that these leave out. The error in a change was 1.2 eV, against 2.1 for predicting none. HSE06's thermodynamic levels in two silicate glasses failed against redox potentials in melts: under 80% of pairs were in order, and changes were worse than predicting none. A melt compensates each charge and these cells don't, and the errors follow the defect's charge, by about 1 eV for each unit.", "definitions": "A level is the Fermi level at which two relaxed charges are equal in energy, whatever barrier lies between them. A vertical level keeps the atoms of its first charge, and has no attraction between electron and hole. Each method's edges are its own highest filled and lowest empty levels of the same cell with nothing added. They can be tail states, and they and the film's own traps can lie on the miscoordinated atoms that a fast quench leaves. U is the level at which a charge gains an electron less that at which it loses one. It is given only at sites where every carrier is on or beside the defect, and the spin on the C changes in both steps with no bond between anions made or broken, so its mean needn't be the difference of the mean levels. A carrier counts as spread if under about half of it lies in a sphere of 15 atoms' volume. So small a cell can't hold a shallow, hydrogen-like state. A state with no unpaired electron is spin-restricted. Each method has its own state of each charge, which is the lowest that it found, except that one with a spread carrier has to be 0.7 eV lower to count, and one with a carrier trapped elsewhere 0.5 eV. Charges that weren't tried can be lower, as the film itself can trap further carriers. A bond is any contact within 0.45 Å of the covalent radii's sum that no third atom bridges at over 80°. Formation energies have the Fermi level at the method's own valence edge, and exchange atoms with graphite and bcc Ta. They leave out what the glass itself gained, where undoing the defect shows a gain. If the C held all the change, its formal valence would be the charge plus 5. An atom's spin or share is that in its Voronoi cell.", "charges_tried": ["0", "−1", "−2", "−3"], "site": "2 of 6", "place_angstrom": [5.98, 8.61, 1.94], "bonds_of_the_Ta_that_was_there_in_r2scan": "O at 1.83, O at 1.90, O at 1.94, O at 1.99, O at 2.10, O at 2.33 Å", "the_host_cells_atoms_by_number_of_bonds_in_r2scan": {"O": {"2": 39, "3": 36}, "Ta": {"5": 3, "6": 19, "7": 7, "8": 1}}, "structure_before_relaxing_made_from_the_r2scan_host": {"lattice_angstrom": [[10.972, 0.326, 0.178], [0.326, 10.692, 0.306], [0.178, 0.302, 11.403]], "positions_angstrom": {"O1": [9.12, 1.11, 5.41], "O2": [6.64, 9.66, 9.04], "O3": [6.94, 6.23, 7.43], "O4": [2.41, 11.3, 6.2], "O5": [-0.69, 6.85, 5.86], "O6": [0.71, 10.57, 8.87], "O7": [4.7, 2.61, 10.35], "O8": [5.0, 7.22, 8.99], "O9": [5.05, 10.96, 4.93], "O10": [4.13, 5.21, 5.41], "O11": [1.78, 2.2, 9.85], "O12": [7.24, 2.14, 0.61], "O13": [6.12, 8.64, 3.87], "O14": [2.3, 6.56, 7.61], "O15": [3.1, 6.68, 10.69], "O16": [1.21, -0.17, 0.06], "O17": [9.2, 5.9, 4.28], "O18": [11.85, 8.94, 10.78], "O19": [10.72, 2.73, 11.84], "O20": [6.11, 3.66, 3.48], "O21": [3.36, 7.73, 4.37], "O22": [10.75, 1.38, 3.61], "O23": [0.74, 7.41, 3.54], "O24": [1.09, 4.45, 0.43], "O25": [10.9, 8.22, 8.24], "O26": [6.83, 5.93, 4.72], "O27": [7.34, 10.65, 6.46], "O28": [9.76, 2.86, 9.66], "O29": [2.49, 4.42, 9.53], "O30": [5.36, 8.13, 11.57], "O31": [5.08, 6.54, 2.51], "O32": [4.83, 9.87, 7.11], "O33": [9.37, 0.71, 1.64], "O34": [8.5, 4.32, 6.14], "O35": [7.92, 8.31, 6.05], "O36": [9.06, 9.84, 4.25], "O37": [0.17, 4.16, 8.31], "O38": [1.68, 2.04, 1.8], "O39": [10.62, 2.53, 6.91], "O40": [9.73, 5.13, 11.0], "O41": [7.64, 4.14, 8.94], "O42": [5.32, 7.67, 6.09], "O43": [-1.21, 10.54, 10.7], "O44": [2.3, 7.06, 1.43], "O45": [9.37, 5.84, 7.84], "O46": [1.03, 5.11, 5.94], "O47": [9.27, 8.24, 10.52], "O48": [0.05, 4.51, 2.79], "O49": [8.17, 2.11, 7.61], "O50": [3.13, 0.96, 8.37], "O51": [4.05, 9.06, 2.14], "O52": [7.53, 6.54, 10.31], "O53": [1.52, 9.93, 2.88], "O54": [2.13, 5.14, 3.78], "O55": [3.35, 3.11, 3.4], "O56": [2.87, 3.1, 7.06], "O57": [10.34, 6.9, 1.13], "O58": [4.72, 1.64, 1.7], "O59": [1.23, 2.74, 4.7], "O60": [5.44, 5.37, 10.97], "O61": [3.26, 9.29, 9.56], "O62": [6.61, 10.23, 1.36], "O63": [3.38, 4.55, 1.39], "O64": [5.05, 10.72, 10.9], "O65": [4.38, 2.5, 5.35], "O66": [4.72, 4.62, 8.47], "O67": [7.19, 1.25, 9.94], "O68": [7.52, 7.62, 1.45], "O69": [7.94, 5.13, 1.75], "O70": [11.21, 10.17, 6.13], "O71": [0.66, 6.06, 9.71], "O72": [6.82, 1.14, 3.43], "O73": [8.72, 3.01, 3.49], "O74": [9.09, 10.19, 8.16], "O75": [5.35, 1.66, 7.69], "Ta76": [2.46, 8.34, 2.86], "Ta77": [4.45, 6.31, 12.17], "Ta78": [7.82, 4.61, 3.48], "Ta79": [5.12, 9.08, 9.89], "Ta80": [0.24, 5.82, 4.24], "Ta81": [0.33, 6.09, 7.58], "Ta82": [2.77, 3.79, 5.21], "Ta83": [0.95, 6.64, -0.04], "Ta84": [8.39, 6.34, 6.15], "Ta85": [1.78, 3.88, 2.24], "Ta86": [0.42, 0.71, 1.55], "Ta87": [5.6, 1.16, 0.05], "Ta88": [11.29, 4.23, 10.46], "Ta89": [8.83, 1.56, -0.27], "Ta90": [9.37, 9.85, 6.15], "Ta91": [8.78, 6.74, 11.74], "Ta92": [8.68, 1.03, 3.46], "Ta93": [0.26, 1.14, 5.36], "Ta94": [10.26, 9.46, 9.58], "Ta95": [5.11, 2.06, 3.51], "Ta96": [3.45, 2.87, 8.94], "Ta97": [7.32, 11.47, 8.37], "Ta98": [3.45, 6.04, 8.92], "Ta99": [6.5, 5.53, 9.11], "Ta100": [6.09, 9.38, 5.7], "Ta101": [3.84, 0.93, 6.44], "Ta102": [4.97, 6.63, 4.59], "Ta103": [2.15, 10.82, 9.91], "Ta104": [9.28, 3.69, 7.79], "C105": [5.98, 8.61, 1.94]}}, "gap_in_hse06_ev": 4.84, "gap_in_r2scan_ev": 3.73, "levels": [{"charges": "0/−1", "above_valence_edge_in_hse06_ev": 0.84, "below_conduction_edge_in_hse06_ev": 4.0, "above_valence_edge_in_r2scan_ev": 0.49, "notes_on_hse06": ["Here the spin changes on the atoms beside the C, and hardly on the C itself."]}, {"charges": "−1/−2", "above_valence_edge_in_hse06_ev": 4.59, "below_conduction_edge_in_hse06_ev": 0.26, "above_valence_edge_in_r2scan_ev": 3.63}, {"charges": "−2/−3", "above_valence_edge_in_hse06_ev": 3.33, "below_conduction_edge_in_hse06_ev": 1.51, "above_valence_edge_in_r2scan_ev": 2.57}, {"charges": "−1/−3", "above_valence_edge_in_hse06_ev": 3.96, "below_conduction_edge_in_hse06_ev": 0.88, "above_valence_edge_in_r2scan_ev": 3.1}], "vertical_levels": [{"from_charge": "0", "to_charge": "−1", "above_valence_edge_in_hse06_ev": 2.55, "below_conduction_edge_in_hse06_ev": 2.3}, {"from_charge": "−2", "to_charge": "−1", "above_valence_edge_in_hse06_ev": 1.38, "below_conduction_edge_in_hse06_ev": 3.46}, {"from_charge": "−3", "to_charge": "−2", "above_valence_edge_in_hse06_ev": 1.29, "below_conduction_edge_in_hse06_ev": 3.55}], "u_by_charge_in_hse06_ev": {"−2": -1.26}, "states_in_hse06": [{"charge": "0", "unpaired_electrons": 1, "carriers": "on or beside the defect", "lowest_of_the_charges_tried_at_fermi_levels": "below 0.84 eV", "formation_energy_in_r2scan_ev": 8.52, "bonds_of_the_added_C": "O at 1.24, O at 1.28, O at 1.31 Å", "atoms_with_most_spin": [{"atom": "O64", "spin": 0.82, "from_the_added_atom_angstrom": 2.8, "bonds": "Ta at 2.05, Ta at 2.20 Å"}], "other_minima": [{"uncorrected_energy_over_this_in_hse06_ev": -0.3, "unpaired_electrons": 1, "carriers": "some trapped elsewhere in the film"}, {"uncorrected_energy_over_this_in_hse06_ev": 0.16, "unpaired_electrons": 1, "carriers": "some trapped elsewhere in the film"}], "unpaired_electrons_tried_in_either_method": [1], "starts": {"HSE06": 4, "r²SCAN": 12}, "largest_force_ev_per_angstrom": 0.038, "relaxed_positions_of_atoms_that_moved_over_0.15_angstrom": {"O2": [6.77, 9.77, 9.06], "O8": [4.94, 7.33, 8.78], "O9": [5.04, 10.92, 5.08], "O12": [7.25, 2.0, 0.69], "O14": [2.28, 6.48, 7.8], "O15": [2.87, 6.93, 10.72], "O18": [11.71, 8.88, 10.87], "O21": [3.38, 7.82, 4.18], "O30": [5.69, 8.55, 11.17], "O31": [5.03, 6.27, 2.55], "O32": [4.84, 9.89, 7.37], "O44": [1.88, 6.52, 1.61], "O47": [9.21, 8.11, 10.42], "O51": [3.57, 8.16, 1.44], "O52": [7.41, 6.45, 10.3], "O53": [1.66, 9.92, 2.73], "O57": [10.12, 6.91, 1.17], "O58": [4.79, 1.43, 1.71], "O60": [5.06, 5.8, 10.75], "O62": [6.55, 9.92, 0.85], "O63": [3.4, 4.58, 1.23], "O64": [4.92, 10.8, 10.71], "O68": [7.27, 7.86, 1.05], "O69": [7.79, 5.32, 1.81], "O71": [0.51, 5.95, 9.73], "Ta76": [2.26, 8.17, 2.78], "Ta77": [4.23, 6.59, 12.29], "Ta79": [5.04, 9.16, 9.25], "Ta83": [0.73, 6.54, 0.0], "Ta85": [1.86, 3.99, 2.18], "Ta91": [8.71, 6.58, 11.66], "Ta98": [3.44, 6.06, 9.15], "Ta102": [5.03, 6.76, 4.45], "C105": [6.46, 8.67, 0.55]}}, {"charge": "−1", "unpaired_electrons": 0, "lowest_of_the_charges_tried_at_fermi_levels": "above 0.84 eV and below 3.96 eV", "formation_energy_in_r2scan_ev": 9.0, "correction_included_in_hse06_ev": 0.35, "bonds_of_the_added_C": "O at 1.25, O at 1.27, O at 1.32 Å", "other_minima": [{"uncorrected_energy_over_this_in_hse06_ev": 0.37, "unpaired_electrons": 0}], "unpaired_electrons_tried_in_either_method": [0], "starts": {"HSE06": 3, "r²SCAN": 13}, "largest_force_ev_per_angstrom": 0.035, "relaxed_positions_of_atoms_that_moved_over_0.15_angstrom": {"O2": [6.81, 9.73, 9.01], "O8": [4.96, 7.36, 8.88], "O12": [7.22, 1.94, 0.67], "O13": [6.05, 8.54, 4.03], "O14": [2.28, 6.52, 7.78], "O15": [2.9, 6.92, 10.73], "O18": [11.73, 8.87, 10.87], "O21": [3.38, 7.81, 4.18], "O30": [5.82, 8.43, 11.25], "O31": [5.05, 6.27, 2.57], "O32": [4.87, 9.94, 7.38], "O42": [5.17, 7.71, 6.17], "O44": [1.89, 6.5, 1.62], "O47": [9.23, 8.11, 10.45], "O51": [3.58, 8.14, 1.43], "O53": [1.65, 9.89, 2.71], "O57": [10.17, 6.89, 1.19], "O58": [4.77, 1.37, 1.69], "O60": [5.12, 5.76, 10.8], "O62": [6.64, 9.87, 0.9], "O64": [4.96, 10.78, 10.67], "O68": [7.37, 7.82, 1.16], "O69": [7.82, 5.28, 1.84], "O71": [0.51, 5.95, 9.73], "Ta76": [2.27, 8.15, 2.77], "Ta77": [4.27, 6.56, 12.29], "Ta79": [5.1, 9.23, 9.49], "Ta83": [0.77, 6.53, -0.01], "Ta87": [5.56, 1.03, -0.05], "Ta91": [8.74, 6.57, 11.7], "Ta98": [3.46, 6.13, 9.11], "Ta102": [5.04, 6.77, 4.47], "C105": [6.56, 8.63, 0.64]}}, {"charge": "−2", "unpaired_electrons": 1, "carriers": "on or beside the defect", "formation_energy_in_r2scan_ev": 12.63, "correction_included_in_hse06_ev": 0.67, "bonds_of_the_added_C": "O at 1.22, O at 1.24 Å", "atoms_with_most_spin": [{"atom": "C105", "spin": 0.6}, {"atom": "O68", "spin": 0.15, "from_the_added_atom_angstrom": 1.2, "bonds": "C at 1.22, Ta at 2.24 Å"}, {"atom": "O62", "spin": 0.14, "from_the_added_atom_angstrom": 1.2, "bonds": "C at 1.24, Ta at 2.22 Å"}], "unpaired_electrons_tried_in_either_method": [1], "starts": {"HSE06": 1, "r²SCAN": 21}, "largest_force_ev_per_angstrom": 0.048, "relaxed_positions_of_atoms_that_moved_over_0.15_angstrom": {"O1": [9.1, 1.28, 5.38], "O5": [-0.75, 6.68, 5.93], "O8": [4.92, 7.13, 9.1], "O10": [4.09, 5.32, 5.29], "O13": [5.92, 8.59, 3.97], "O14": [2.37, 6.43, 7.49], "O15": [3.17, 6.62, 10.87], "O16": [1.57, -0.05, 0.03], "O18": [12.0, 9.23, 10.69], "O19": [10.84, 2.49, 11.71], "O21": [3.31, 7.72, 3.95], "O23": [0.54, 7.39, 3.83], "O24": [1.05, 4.23, 0.4], "O25": [11.03, 8.27, 8.13], "O30": [5.3, 8.01, 11.66], "O31": [5.32, 6.19, 2.6], "O33": [9.33, 0.88, 1.64], "O34": [8.42, 4.34, 6.3], "O36": [8.99, 10.01, 4.21], "O37": [0.2, 4.22, 8.45], "O40": [9.86, 5.16, 10.92], "O44": [2.33, 7.51, 1.38], "O47": [9.58, 8.1, 10.33], "O51": [2.29, 10.28, 3.05], "O53": [0.34, 9.27, 1.97], "O57": [10.57, 6.88, 1.02], "O58": [4.76, 1.48, 1.71], "O60": [5.58, 5.23, 11.14], "O62": [7.09, 10.18, 1.3], "O63": [3.2, 4.78, 1.49], "O64": [5.16, 10.61, 11.09], "O66": [4.65, 4.64, 8.61], "O68": [8.01, 8.13, 1.26], "O69": [7.97, 5.48, 1.7], "O71": [1.13, 6.33, 9.6], "O73": [8.64, 3.21, 3.42], "Ta76": [1.83, 8.48, 2.92], "Ta77": [4.67, 6.29, 12.29], "Ta78": [7.63, 4.78, 3.38], "Ta79": [5.2, 8.98, 10.04], "Ta80": [0.16, 5.65, 4.31], "Ta82": [2.88, 3.89, 5.19], "Ta83": [1.12, 6.96, -0.1], "Ta86": [0.51, 0.45, 1.58], "Ta88": [11.47, 3.96, 10.52], "Ta90": [9.27, 10.0, 6.06], "Ta91": [9.01, 6.66, 11.56], "Ta92": [8.69, 1.25, 3.44], "Ta94": [10.35, 9.52, 9.41], "Ta98": [3.28, 6.02, 9.03], "Ta102": [4.93, 6.87, 4.42], "C105": [7.38, 9.08, 0.82]}}, {"charge": "−3", "unpaired_electrons": 0, "carriers": "on or beside the defect", "lowest_of_the_charges_tried_at_fermi_levels": "above 3.96 eV", "formation_energy_in_r2scan_ev": 15.2, "correction_included_in_hse06_ev": 1.27, "bonds_of_the_added_C": "O at 1.26, O at 1.29, Ta at 2.37 Å", "unpaired_electrons_tried_in_either_method": [0, 2], "starts": {"HSE06": 1, "r²SCAN": 20}, "largest_force_ev_per_angstrom": 0.035, "relaxed_positions_of_atoms_that_moved_over_0.15_angstrom": {"O1": [9.09, 1.3, 5.36], "O5": [-0.75, 6.64, 5.93], "O6": [0.87, 10.53, 8.79], "O8": [4.94, 7.12, 9.21], "O13": [5.92, 8.58, 3.98], "O14": [2.39, 6.43, 7.52], "O15": [3.12, 6.51, 10.94], "O16": [1.56, -0.1, 0.07], "O18": [12.04, 9.16, 10.72], "O19": [10.83, 2.49, 11.73], "O21": [3.31, 7.7, 3.94], "O23": [0.53, 7.38, 3.89], "O24": [1.01, 4.26, 0.43], "O25": [11.07, 8.26, 8.09], "O30": [5.07, 7.94, 11.86], "O31": [5.33, 6.07, 2.66], "O34": [8.45, 4.33, 6.3], "O36": [9.0, 10.01, 4.2], "O37": [0.19, 4.19, 8.46], "O44": [2.21, 7.43, 1.43], "O47": [9.64, 8.07, 10.26], "O51": [2.28, 10.26, 3.06], "O52": [7.47, 6.71, 10.3], "O53": [0.3, 9.26, 2.02], "O57": [10.48, 6.91, 1.05], "O60": [5.62, 5.17, 11.16], "O61": [3.55, 9.24, 9.76], "O62": [7.01, 10.17, 1.05], "O63": [3.2, 4.66, 1.52], "O64": [5.09, 10.69, 11.06], "O66": [4.63, 4.65, 8.62], "O68": [7.78, 8.14, 0.9], "O69": [7.94, 5.52, 1.7], "O70": [11.12, 10.29, 6.08], "O71": [1.1, 6.3, 9.6], "O73": [8.62, 3.22, 3.38], "Ta76": [1.8, 8.46, 2.94], "Ta77": [4.67, 6.17, 12.33], "Ta78": [7.61, 4.8, 3.37], "Ta79": [5.44, 8.96, 10.27], "Ta80": [0.16, 5.63, 4.34], "Ta83": [1.07, 6.87, -0.07], "Ta86": [0.5, 0.43, 1.58], "Ta88": [11.45, 3.97, 10.54], "Ta90": [9.27, 10.01, 6.04], "Ta91": [8.96, 6.73, 11.53], "Ta92": [8.68, 1.25, 3.42], "Ta94": [10.43, 9.52, 9.38], "Ta98": [3.29, 6.04, 9.07], "Ta102": [4.93, 6.86, 4.43], "Ta103": [2.32, 10.65, 9.94], "C105": [6.98, 9.01, 0.46]}}]}